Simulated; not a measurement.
{"formula": "CuGaSe2", "space_group": "I-42d", "property": "the electronic and static permittivities, Born charges and optical vibrations at Γ", "method": {"name": "the dielectric response, starting from the crystal as relaxed in B3LYP", "program": "our DFT code", "as_run": ["Our DFT code calculated the response to a field and the vibrations at Γ by perturbation theory in B3LYP, for the relaxed crystal. The force constants come from a coarser k-mesh than usual, and are corrected by the change that r²SCAN shows between the two."], "in_general": "Perturbation theory gives the electronic permittivity and, except in most magnets, the Born charges. Where it can't take the ground state's functional, another stands in. Harmonic vibrations give the ions' part. Against measurements, r²SCAN's electronic permittivity was typically 5% off (HSE06's 2%), at worst 31% high or 66% low, and the top frequency 3%. Across 120 crystals, r²SCAN's static permittivity was typically 4% off below 20, and 21% above. Our DFT code gives the electrons' response and force constants. A repeat uses VASP. Our own scripts take slopes where runs give only forces or Berry phases, impose symmetry and sum rules, find the modes, and apply Gonze and Lee's formulas."}, "notes": ["Our DFT code calculated the response to a field and the vibrations at Γ by perturbation theory in B3LYP, for the relaxed crystal. The force constants come from a coarser k-mesh than usual, and are corrected by the change that r²SCAN shows between the two."], "caution": "Some of these results are doubtful; see the notes after them.", "values": {"electronic_permittivity": null, "static_permittivity": null, "refractive_index": null, "birefringence": null, "lowest_optical_vibration_at_Γ_in_cm⁻¹": null, "highest_vibration_at_Γ_without_the_longitudinal_shift_in_cm⁻¹": null, "highest_vibration_at_Γ_with_the_longitudinal_shift_in_cm⁻¹": null}, "structure": {"cell": {"a": 5.746, "c": 11.294}, "sites": [["Cu", "4a", 0, 0, 0], ["Ga", "4b", 0, 0, 0.5], ["Se", "8d", 0.2531, 0.25, 0.125]], "relaxed_in": "B3LYP", "starting_structure": "a measured one from the Crystallography Open Database"}, "notes_on_the_results": {"notes": ["This tool's values are printed only as calculated, and are too unsure to count as results. The response to a field didn't converge with the k-points of our usual mesh, nor with those of a finer one.", "Electronic permittivity ε∞, with the ions held: 7.85 in the plane of a and b and 7.92 along c, with a mean of 7.87. Well below the gap and above the vibrations, the mean gives a refractive index of 2.806, and the birefringence is 0.013, with the higher index for a field along c.", "Born charges in e, as means over directions: Cu +1.11, Ga +2.75, Se −1.93 (principal values −2.66, −1.68 and −1.45).", "Static permittivity, with the ions free and the cell held: 10.6 in the plane of a and b and 11.3 along c, with a mean of 10.8. Of the 2.97 that the ions add to the mean, 0.66 comes from the vibration at 231 cm⁻¹ (kinetic energy 65% Ga and 35% Se), 0.58 from that at 224 cm⁻¹ (57% Se and 43% Ga) and 0.57 from that at 227 cm⁻¹ (61% Se and 39% Ga). The lowest vibration that adds 0.1 or more is at 136 cm⁻¹ (56% Cu, 25% Se and 19% Ga), and adds 0.26. The polar vibrations' mean frequency, weighted by what each adds and taken over inverse squares, is 192 cm⁻¹. That leaves out those under 136 cm⁻¹, which together add only 0.07.", "Optical vibrations at Γ, without the longitudinal shift, in cm⁻¹: 65* (×2), 81*, 86, 97* (×2), 136* (×2), 163, 164, 166* (×2), 168*, 171, 194, 224* (×2), 227*, 231* (×2), 233. Those marked * are infrared-active. The lowest one's kinetic energy is 62% Cu and 31% Se, and the highest one's 60% Ga and 40% Se. With the field that a long polar wave brings, the highest frequency in any direction is 255 cm⁻¹."], "on_the_method": {"caveats": ["This tool's values are printed only as calculated, and are too unsure to count as results."]}}, "run_times": {"this_calculation": ["Our DFT code, B3LYP DFPT Γ-point phonons with their ground state (8 atoms, 32 k-points): 18 min on 16 vCPUs (Intel Xeon).", "Our DFT code, r²SCAN DFPT Γ-point phonons with their ground state (8 atoms, 32 k-points): 2.9 min on 4 vCPUs (Intel Xeon).", "Our DFT code, r²SCAN DFPT Γ-point phonons with their ground state (8 atoms, 200 k-points): 3.5 min on 16 vCPUs (Intel Xeon).", "Our DFT code, B3LYP single point (8 atoms, 75 k-points): 43 s on 16 vCPUs (Intel Xeon).", "Our DFT code, B3LYP DFPT permittivity and Born charges with their ground state, 2 runs (8 atoms): 3.4 min (75 k-points) and 19 min (6×6×6 k-mesh) on 32 vCPUs.", "Together these used 18 vCPU-hours."]}}